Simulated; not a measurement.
{"property": "core-level binding energies and their shifts (XPS)", "surface": "Si₀.₅Ge₀.₅(100), with OH on each dimer's Si and H on its Ge, on alternate sides of the row", "species": "Sn(NMe2)4 (tetrakis(dimethylamido)tin), after a reaction on the surface. It has become C8H26N4Sn (with H2 from the slab, bonded to the surface's Ge). Within the slab 1 Ge–H and 1 O–H bonds opened.", "structure_from": "r²SCAN+rVV10 in our DFT code relaxed it, after a search with a learned potential. That search was for the whole adsorbate and met this product on the way, so other products may lie lower, and the barrier to it wasn't calculated. In that functional it lies at -2.27 eV from the clean slab and the free adsorbate.", "series": ["Core levels of the products of the adsorption of the compounds M(NMe2)4 on Si₀.₅Ge₀.₅(100), with OH on each dimer's Si and H on its Ge, on alternate sides of the row, changing the central atom M", "Core levels of the products of the adsorption of Sn(NMe2)4 on the hydroxylated (100) faces of Si and Ge, changing the share of Ge", "Core levels of the products of the adsorption of Sn(NMe2)4 on Si₀.₅Ge₀.₅(100), changing how the surface is ended"], "slab": "The slab was cut from the bulk crystal, with 7 atomic layers and an H-capped back. The lowest 2 layers and their H are held. The best arrangements from annealing with the learned potential PET-MAD-S were at most 0.01 eV lower in DFT. Here its cell has 28 Si, 28 Ge, 48 H, 4 O, Sn, 8 C and 4 N in all, on 1.22 nm², which makes 0.82 of the added species per nm². The alloy is one random arrangement, with each layer half Ge and every dimer Si–Ge, whereas Ge gathers at a real face.", "definition": "A binding energy is the energy that takes one electron out of that atom's core shell, with the other electrons relaxed and the nuclei held, as in the main line of an X-ray photoelectron spectrum (XPS). It counts from the clean face's vacuum level, with the substrate's own lines held where they are on the clean face, as spectra are aligned in practice. A measured spectrum counts from the sample's Fermi level, and so lies several eV lower, so it's the distances between the lines here, the substrate's included, that compare with one. A shift is this line less the other, so that a positive one is a higher binding energy. Its initial-state part is the change in the depth of the shell's Kohn–Sham level without a hole, and its final-state part is the rest, which is negative where the hole is better screened. Satellites, multiplets and vibrations are left out.", "method": "Plane-wave PAW DFT in VASP 6.6.1, in r²SCAN, HSE06 and PBEsol, all on that one structure, with a cutoff of 450 eV, real-space projectors, Gaussian smearing of 0.05 eV, a shifted 2×2 mesh, and the Coulomb kernel cut off across the vacuum. The PAW files are Si_GW, Ge_d, H, O, Sn_d, C and N_GW. Each energy is the difference of two self-consistent total energies, with and without the hole (ΔSCF). The hole is spherical and has no spin, and the rest of the core is frozen. The runs have no spin. The electron leaves the slab. Our own classical correction turns the thin slab, with a hole in every cell, into a thick solid with one hole. It treats the hole as a charge in a layered dielectric (after Komsa and Pasquarello, Phys. Rev. Lett. 110, 095505, 2013), whose permittivity is the slab's own answer to a field in r²SCAN. With a hole the bands' fillings are held, with few or no empty bands, so VASP's warnings of too few bands and of their order are expected. The energy is minimised until a step gains under 3 meV, or for at most 16 steps (twice, if those still gain over 30), in PBEsol from the ground state's orbitals, and then in each other functional from the last one's. That aims at the state which grows out of the ground state, though where the hole pulls an empty level down, electrons can drift into it. Ge's 3d shell is in the valence, so a hole in its 3p shell stands in for one in 3d. HSE06 took one point of that mesh, plus r²SCAN's change from there to the whole mesh. Charges are Bader's, from critic2, and count the hole's own. They're only a rough guide to a shift, since a hole makes its atom's basin swell, and the border between two atoms of one element moves easily. So a species' gain of Bader electrons overstates what the hole draws from the slab, most of all where its atom is bonded to the surface. A bond here is a distance within about 0.4 Å of the sum of two covalent radii.", "scale": "The calculation gives only differences, so each functional is made to match one measured line of each element, which no shift depends on: Sn 3d5/2 at 484.9 eV from the Fermi level in white tin (as given by the X-Ray Data Booklet), with HSE06 made to match r²SCAN on SnMe4 gas instead; N 1s at 405.52 eV in NH3 gas (as given by Jana and Herbert, 2023); C 1s at 290.84 eV in CH4 gas (as given by Wang and Chong, 2025); Ge 3d5/2 at 36.85 eV in GeH4 gas (our estimate from the unresolved doublet's 36.9 eV in Perry and Jolly, 1973, on a later calibration); O 1s at 539.9 eV in H2O gas (as given by Ozaki et al., 2016); Si 2p3/2 at 107.1 eV in SiH4 gas (our estimate from the 107.3 eV that Ozaki et al., 2016 give for Si 2p, which we take for the doublet's centre). ", "known_errors": "Our lab check was on bare and ended faces of Si, Ge, diamond and SiC, small organic molecules on Si and Ge, and bare III–V faces. r²SCAN missed 31 measured shifts between two lines of one element in one sample by 0.12 eV on average, or 25% of their mean size (HSE06 by 0.12 eV and PBEsol by 0.14 eV), and by 0.6 at most, and had the right sign in 24 of the 25 of 0.2 eV or more. It missed 6 distances between lines of unlike elements by 0.17 eV on average, or 0.06% (HSE06 by 0.16 eV and PBEsol by 0.24 eV), and by 0.3 at most. In a change of those from one species or surface to another it missed by 0.23 eV, or 25% of the changes' mean size. That met our own marks. It had no case like this one, with such a species on this sort of substrate, so these values' errors may be larger. The scale of Sn is set in a metallic crystal, and carries over to other materials less well. On such scales r²SCAN's binding energies of gases were off from measurements by -0.1 to +0.1 eV for Sn, -1.2 to -0.3 eV for Ti, -1.1 to -0.3 eV for Cr, +0.3 to +0.4 eV for Fe and +0.2 to +0.9 eV for Co (at most 0.3%), and no other element was tested. A distance between such a line and another element's has that error too, and shifts between like compounds should be surer. On the molecules by which we chose the PAW files, r²SCAN's shifts differed on average from those of all-electron PySCF, whose whole core relaxes, by 0.03 eV for Sn (1%; 5 molecules; 0.17 eV in the final-state part alone), 0.04 eV for N (1%; 8 molecules; 0.02 eV in the final-state part alone), 0.05 eV for C (1%; 10 molecules; 0.03 eV in the final-state part alone), 0.04 eV for Ge (1%; 5 molecules; 0.10 eV in the final-state part alone), 0.03 eV for O (2%; 8 molecules; 0.05 eV in the final-state part alone) and 0.18 eV for Si (7%; 6 molecules; 0.11 eV in the final-state part alone). In tests on a few insulators and semiconductors, a line moved by 0.03 eV on average and 0.16 at most with the holes twice as far apart, at the same coverage (21 holes, in PBEsol); by 0.03 eV on average and 0.10 at most with a thicker slab (9 holes, in PBEsol); by 0.01 eV on average and 0.08 at most with a finer k-mesh (15 holes, in PBEsol); by 0.03 eV on average and 0.13 at most with a cutoff of 600 eV and exact projectors (9 holes, in r²SCAN). Between our thin slabs of one compound, the distance of the substrate's own lines from each other varies by up to about 0.4 eV (0.7 in SrTiO₃). No shift of a surface species from a free molecule was checked against measurements, and such a one also has the error of the face's vacuum level. The lines are for this coverage, and include the field of the species in the other cells. In three PBEsol tests outside metals, a quarter of the coverage moved a line by 0.14 to 0.37 eV, or 14 to 27% of the species' change to the vacuum level. A line also depends on its structure: bonds 0.02 Å shorter moved one molecule's Hf 4f by 0.22 eV.", "substrate": {"about": "Its own lines are of a hole on one atom near the clean slab's middle, which is only 6 Å under its outermost atoms, moved by their initial-state shifts to the mean of that element's atoms there.", "binding_energy_eV": {"Si 2p3/2": {"r²SCAN": 103.64, "HSE06": 103.74, "PBEsol": 103.76}, "Ge 3d5/2": {"r²SCAN": 33.32, "HSE06": 33.42, "PBEsol": 33.37}}, "standard_deviation_of_those_atoms'_levels_in_r²SCAN_eV": {"Si": 0.15, "Ge": 0.1}, "electronic_permittivity_in_the_slab's_middle_in_r²SCAN": 12.6, "change_of_the_vacuum_level_from_the_clean_face's_in_r²SCAN_eV": -0.83}, "lines": [{"line": "Sn 3d5/2", "atom": "Sn1", "which_is": "Sn in C8H26N4Sn, bonded to 4 N, and to Ge of the surface", "atoms_like_it_with_itself": 1, "bond_lengths_ang": {"N": [2.05, 2.12, 2.3, 2.44], "surface Ge": [2.72]}, "height_over_the_clean_face's_outermost_heavy_atom_ang": 1.2, "binding_energy_eV": {"r²SCAN": 490.7, "HSE06": 490.8, "PBEsol": 490.45}, "shifts": [{"from": "free Sn(NMe2)4's Sn bonded to 4 N", "eV": {"r²SCAN": -0.78, "HSE06": -0.78, "PBEsol": -0.88}, "initial-state_part_in_r²SCAN_eV": 1.0, "final-state_part_in_r²SCAN_eV": -1.78}], "in_r²SCAN": {"bader_charge_without_and_with_the_hole_e": [1.59, 1.69], "species'_gain_of_bader_electrons_with_the_hole": 0.48, "correction_for_the_hole's_images_already_included_eV": 2.92}}, {"line": "N 1s", "atom": "N2", "which_is": "N in C8H26N4Sn, bonded to H, 2 C and Sn", "atoms_like_it_with_itself": 1, "bond_lengths_ang": {"H": [1.06], "C": [1.46, 1.46], "Sn": [2.3]}, "hydrogen_bonds": ["donated to O, 1.60 Å from the H"], "height_over_the_clean_face's_outermost_heavy_atom_ang": 1.9, "binding_energy_eV": {"r²SCAN": 403.84, "HSE06": 403.89, "PBEsol": 403.89}, "shifts": [{"from": "free Sn(NMe2)4's N bonded to 2 C and Sn", "eV": {"r²SCAN": 0.47, "HSE06": 0.45, "PBEsol": 0.34}, "initial-state_part_in_r²SCAN_eV": 1.57, "final-state_part_in_r²SCAN_eV": -1.1}], "in_r²SCAN": {"bader_charge_without_and_with_the_hole_e": [-1.25, -1.23], "species'_gain_of_bader_electrons_with_the_hole": 0.28, "correction_for_the_hole's_images_already_included_eV": 3.06}}, {"line": "N 1s", "atom": "N3", "which_is": "N in C8H26N4Sn, bonded to H, 2 C and Sn", "atoms_like_it_with_itself": 1, "bond_lengths_ang": {"H": [1.02], "C": [1.47, 1.47], "Sn": [2.44]}, "hydrogen_bonds": ["donated to O, 2.18 Å from the H"], "height_over_the_clean_face's_outermost_heavy_atom_ang": 1.2, "binding_energy_eV": {"r²SCAN": 404.34, "HSE06": 404.37, "PBEsol": 404.32}, "shifts": [{"from": "free Sn(NMe2)4's N bonded to 2 C and Sn", "eV": {"r²SCAN": 0.96, "HSE06": 0.93, "PBEsol": 0.78}, "initial-state_part_in_r²SCAN_eV": 1.94, "final-state_part_in_r²SCAN_eV": -0.98}], "in_r²SCAN": {"bader_charge_without_and_with_the_hole_e": [-1.21, -1.23], "species'_gain_of_bader_electrons_with_the_hole": 0.23, "correction_for_the_hole's_images_already_included_eV": 2.97}}, {"line": "C 1s", "atom": "C4", "which_is": "C in C8H26N4Sn, bonded to 3 H and N", "atoms_like_it_with_itself": 8, "bond_lengths_ang": {"H": [1.09, 1.09, 1.09], "N": [1.46]}, "height_over_the_clean_face's_outermost_heavy_atom_ang": 1.5, "binding_energy_eV": {"r²SCAN": 290.1, "HSE06": 290.11, "PBEsol": 290.0}, "shifts": [{"from": "free Sn(NMe2)4's C bonded to 3 H and N", "eV": {"r²SCAN": -0.86, "HSE06": -0.87, "PBEsol": -0.94}, "initial-state_part_in_r²SCAN_eV": 0.62, "final-state_part_in_r²SCAN_eV": -1.48}], "in_r²SCAN": {"bader_charge_without_and_with_the_hole_e": [0.3, -0.81], "species'_gain_of_bader_electrons_with_the_hole": 0.18, "range_of_the_like_atoms'_initial-state_shifts_from_this_one_eV": [-0.26, 0.37], "correction_for_the_hole's_images_already_included_eV": 3.01}}, {"line": "N 1s", "atom": "N5", "which_is": "N in C8H26N4Sn, bonded to 2 C and Sn", "atoms_like_it_with_itself": 1, "bond_lengths_ang": {"C": [1.44, 1.44], "Sn": [2.05]}, "height_over_the_clean_face's_outermost_heavy_atom_ang": 2.4, "binding_energy_eV": {"r²SCAN": 402.44, "HSE06": 402.48, "PBEsol": 402.55}, "shifts": [{"from": "free Sn(NMe2)4's N bonded to 2 C and Sn", "eV": {"r²SCAN": -0.93, "HSE06": -0.97, "PBEsol": -1.0}, "initial-state_part_in_r²SCAN_eV": 0.33, "final-state_part_in_r²SCAN_eV": -1.26}], "in_r²SCAN": {"bader_charge_without_and_with_the_hole_e": [-1.29, -1.2], "species'_gain_of_bader_electrons_with_the_hole": 0.29, "correction_for_the_hole's_images_already_included_eV": 3.14}}, {"line": "N 1s", "atom": "N6", "which_is": "N in C8H26N4Sn, bonded to 2 C and Sn", "atoms_like_it_with_itself": 1, "bond_lengths_ang": {"C": [1.46, 1.46], "Sn": [2.12]}, "hydrogen_bonds": ["accepted from O, 1.69 Å from the H"], "height_over_the_clean_face's_outermost_heavy_atom_ang": 2.0, "binding_energy_eV": {"r²SCAN": 402.92, "HSE06": 402.98, "PBEsol": 403.04}, "shifts": [{"from": "free Sn(NMe2)4's N bonded to 2 C and Sn", "eV": {"r²SCAN": -0.46, "HSE06": -0.46, "PBEsol": -0.5}, "initial-state_part_in_r²SCAN_eV": 0.94, "final-state_part_in_r²SCAN_eV": -1.4}], "in_r²SCAN": {"bader_charge_without_and_with_the_hole_e": [-1.26, -1.19], "species'_gain_of_bader_electrons_with_the_hole": 0.31, "correction_for_the_hole's_images_already_included_eV": 3.09}}, {"line": "Ge 3d5/2", "atom": "Ge7", "which_is": "surface Ge bonded to 3 Si, and to Sn of the species", "atoms_like_it_with_itself": 1, "bond_lengths_ang": {"Si": [2.43, 2.45, 2.52], "species Sn": [2.72]}, "height_over_the_clean_face's_outermost_heavy_atom_ang": -1.5, "binding_energy_eV": {"r²SCAN": 33.49, "HSE06": 33.63, "PBEsol": 33.54}, "shifts": [{"from": "the substrate's own line", "eV": {"r²SCAN": 0.17, "HSE06": 0.21, "PBEsol": 0.17}, "initial-state_part_in_r²SCAN_eV": 0.16, "final-state_part_in_r²SCAN_eV": 0.01}], "in_r²SCAN": {"bader_charge_without_and_with_the_hole_e": [-0.36, -0.89], "correction_for_the_hole's_images_already_included_eV": 2.66}}, {"line": "O 1s", "atom": "O8", "which_is": "surface O bonded to Si", "atoms_like_it_with_itself": 1, "bond_lengths_ang": {"Si": [1.57]}, "hydrogen_bonds": ["accepted from N, 1.60 Å from the H"], "height_over_the_clean_face's_outermost_heavy_atom_ang": 0.1, "binding_energy_eV": {"r²SCAN": 533.16, "HSE06": 533.05, "PBEsol": 533.32}, "in_r²SCAN": {"bader_charge_without_and_with_the_hole_e": [-1.5, -0.89], "correction_for_the_hole's_images_already_included_eV": 2.73}}], "agreement_of_the_functionals": {"shifts_whose_sign_they_agree_on": 7, "shifts_whose_sign_they_disagree_on": 0, "their_mean_span": "0.09 eV, or 14% of the shifts' mean size"}, "clean_face's_top_atoms'_binding_energies_in_r²SCAN_eV": ["O bonded to H and Si, 0.0 Å deep: 536.54", "Ge bonded to H, 2 Ge and Si, 1.5 Å deep: 33.49", "Ge bonded to H, 2 Si and Ge, 1.6 Å deep: 33.48", "Ge bonded to H and 3 Si, 1.6 Å deep: 33.52", "Ge bonded to Si and 3 Ge, 2.7 Å deep: 33.27"], "structure": {"about": "In Å, with z along the outward normal. The atoms with lines are numbered, and the rest of the species and the slab's nearest atoms follow.", "cell_ang": [[11.067, 0.0, 0.0], [0.0, 11.067, 0.0], [0.0, 0.0, 25.0]], "atoms": ["Sn1 0.00 0.00 0.00", "N2 2.14 -0.47 0.71", "N3 -2.42 0.33 -0.01", "C4 3.02 0.61 0.29", "N5 0.09 1.68 1.17", "N6 -0.66 -1.86 0.79", "Ge7 0.58 -0.06 -2.65", "O8 2.74 -2.27 -1.12", "H -2.83 -0.59 0.11", "H 2.41 -1.31 0.12", "C 2.30 -0.72 2.15", "H 4.06 0.39 0.54", "H 2.72 1.55 0.76", "H 2.95 0.73 -0.79", "H 2.19 0.22 2.69", "H 3.29 -1.13 2.36", "H 1.55 -1.42 2.51", "C -0.09 1.71 2.59", "C 0.16 3.00 0.58", "H -0.21 0.71 3.00", "H -0.98 2.29 2.89", "H 0.77 2.18 3.10", "H 1.02 3.57 0.96", "H 0.27 2.94 -0.51", "H -0.75 3.59 0.79", "C 0.24 -3.01 0.75", "C -1.43 -1.89 2.02", "H -0.36 -3.93 0.68", "H 0.91 -2.97 -0.11", "H 0.86 -3.10 1.65", "H -2.06 -2.80 2.04", "H -2.09 -1.03 2.11", "H -0.80 -1.92 2.92", "C -2.77 0.78 -1.35", "C -2.94 1.25 1.01", "H -2.90 -0.08 -2.00", "H -1.99 1.43 -1.76", "H -3.70 1.34 -1.32", "H -2.71 0.89 2.01", "H -4.02 1.36 0.90", "H -2.48 2.22 0.87", "Si 2.38 -1.82 -2.59", "H -1.75 -2.24 -0.44", "H 5.37 0.90 -1.34", "O -2.51 -2.38 -1.10", "H -0.07 -4.94 -1.37", "H 8.73 4.39 -0.84", "Si -1.27 -0.92 -3.97", "Si 1.45 1.89 -3.86", "O 8.19 3.66 -1.19", "Ge 5.01 1.20 -2.81", "O 2.93 3.47 -1.27", "Si -2.17 -2.72 -2.68", "Si 6.89 2.09 -4.01", "Si 7.76 3.92 -2.79", "Si 3.27 2.95 -2.82", "H 3.33 4.31 -1.04", "Si 8.35 0.58 -5.19", "Ge -0.45 -4.47 -2.79", "Ge 1.41 -3.49 -4.02", "Ge 4.07 -0.75 -3.92", "Si 0.03 -2.18 -5.48", "Ge 2.74 0.61 -5.44"]}, "run_times": ["the ground state of a slab in VASP, in PBEsol and then r²SCAN, with its answer to a field (121 atoms): 804 s on 16 vCPUs (Intel Xeon).", "the ground state of a slab in VASP, in PBEsol and then r²SCAN and then HSE06 (121 atoms): 1,660 s on 16 vCPUs (AMD EPYC).", "a core hole of a slab in VASP, in PBEsol and then r²SCAN, 8 runs (121 atoms): 407 to 649 s each on 16 vCPUs (AMD EPYC, Intel Xeon).", "a core hole of a slab in VASP, in PBEsol and then r²SCAN and then HSE06, 8 runs (121 atoms): 900 to 1,741 s each on 16 vCPUs (AMD EPYC, Intel Xeon)."]}